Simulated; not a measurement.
{"formula": "BiSbTeSe2", "space_group": "R3m", "property": "cell", "units": {"volume": "Å³ per atom", "a": "Å", "c": "Å"}, "notes": ["A calculated cell leaves out zero-point and thermal expansion, unless its method names them.", "The starting structure is a calculated one, made by putting other elements into a structure from the Materials Project or the Crystallography Open Database and relaxing it with the learned potential PET-OMat, with 5 atoms in the primitive cell.", "The real crystal has Bi and Sb mixed on one site, and Te and Se on another. This is an ordered model of it, with one element in each plane.", "A method without structure_from relaxed the crystal itself. Its time sums all of its runs on this crystal, with any search of magnetic orders. A method with structure_from starts from that ground state, whose runs its time leaves out, and so does one with relaxed_again_from, which then relaxes the crystal by its own method. Runs on elements and free atoms, which many crystals share, are mostly left out too. Machines differ, so like runs' times can differ severalfold. K-points are counted before symmetry."], "caution": "Some of these results are doubtful; see the notes after them.", "calculated": {"the local density approximation": [{"method": "LDA", "program": "dft", "values": {"volume": 28.05, "a": 4.131, "c": 28.468}, "vCPU_hours": 0.1, "longest_run": "LDA relaxation (5 atoms, 338 k-points, 7 steps): 21 s on 4 vCPUs (AMD EPYC)"}], "GGAs": [{"method": "BLYP", "program": "dft", "caution": "Some of these results are doubtful; see the notes after them.", "values": {"volume": 49.23, "a": 4.326, "c": 45.564}, "vCPU_hours": 0.14, "longest_run": "BLYP relaxation (5 atoms, 121 k-points, 24 steps): 61 s on 4 vCPUs (AMD EPYC)"}, {"method": "PBE", "program": "dft", "values": {"volume": 32.11, "a": 4.217, "c": 31.277}, "vCPU_hours": 0.09, "longest_run": "PBE relaxation (5 atoms, 338 k-points, 8 steps): 33 s on 4 vCPUs (AMD EPYC)"}, {"method": "PBEsol", "program": "dft", "values": {"volume": 28.95, "a": 4.157, "c": 29.015}, "vCPU_hours": 0.093, "longest_run": "PBEsol relaxation (5 atoms, 338 k-points, 6 steps): 22 s on 4 vCPUs (AMD EPYC)"}, {"method": "revPBE", "program": "dft", "caution": "Some of these results are doubtful; see the notes after them.", "values": {"volume": 40.33, "a": 4.244, "c": 38.774}, "vCPU_hours": 0.11, "longest_run": "revPBE relaxation (5 atoms, 121 k-points, 14 steps): 27 s on 4 vCPUs (AMD EPYC)"}, {"method": "RPBE", "program": "dft", "caution": "Some of these results are doubtful; see the notes after them.", "values": {"volume": 38.49, "a": 4.257, "c": 36.793}, "vCPU_hours": 0.11, "longest_run": "RPBE relaxation (5 atoms, 121 k-points, 11 steps): 26 s on 4 vCPUs (AMD EPYC)"}], "GGAs with dispersion forces": [{"method": "PBE+D3", "program": "dft", "values": {"volume": 28.98, "a": 4.166, "c": 28.92}, "vCPU_hours": 0.099, "longest_run": "PBE+D3 relaxation (5 atoms, 338 k-points, 6 steps): 22 s on 4 vCPUs (AMD EPYC)"}, {"method": "revPBE+D3", "program": "dft", "values": {"volume": 28.22, "a": 4.138, "c": 28.536}, "vCPU_hours": 0.1, "longest_run": "revPBE+D3 relaxation (5 atoms, 121 k-points, 8 steps): 18 s on 4 vCPUs (AMD EPYC)"}], "meta-GGAs": [{"method": "r²SCAN", "program": "dft", "values": {"volume": 31.17, "a": 4.194, "c": 30.693}, "vCPU_hours": 0.11, "longest_run": "r²SCAN relaxation (5 atoms, 338 k-points, 7 steps): 31 s on 4 vCPUs (AMD EPYC)"}, {"method": "r²SCAN+D3", "program": "dft", "values": {"volume": 29.94, "a": 4.171, "c": 29.808}, "vCPU_hours": 0.089, "longest_run": "r²SCAN+D3 relaxation (5 atoms, 338 k-points, 6 steps): 28 s on 4 vCPUs (AMD EPYC)"}, {"method": "r²SCAN+D4", "program": "dft", "values": {"volume": 30.23, "a": 4.177, "c": 30.013}, "vCPU_hours": 0.091, "longest_run": "r²SCAN+D4 relaxation (5 atoms, 338 k-points, 6 steps): 30 s on 4 vCPUs (AMD EPYC)"}, {"method": "r²SCAN+rVV10", "program": "dft", "values": {"volume": 29.98, "a": 4.174, "c": 29.811}, "vCPU_hours": 0.11, "longest_run": "r²SCAN+rVV10 relaxation (5 atoms, 121 k-points, 8 steps): 24 s on 4 vCPUs (AMD EPYC)"}], "hybrid functionals": [{"method": "B3LYP", "program": "dft", "caution": "Some of these results are doubtful; see the notes after them.", "values": {"volume": 45.49, "a": 4.266, "c": 43.291}, "vCPU_hours": 1.3, "longest_run": "B3LYP relaxation (5 atoms, 64 k-points, 16 steps): 2.5 min on 16 vCPUs (Intel Xeon)"}, {"method": "HSE06+D3", "program": "dft", "values": {"volume": 27.84, "a": 4.112, "c": 28.516}, "vCPU_hours": 0.49, "longest_run": "r²SCAN+rVV10 relaxation (5 atoms, 121 k-points, 8 steps): 24 s on 4 vCPUs (AMD EPYC)"}, {"method": "PBE0", "program": "dft", "values": {"volume": 31.39, "a": 4.173, "c": 31.225}, "vCPU_hours": 2.3, "longest_run": "PBE0 relaxation (5 atoms, 169 k-points, 8 steps): 3.7 min on 16 vCPUs (Intel Xeon)"}, {"method": "r²SCAN0", "program": "dft", "values": {"volume": 30.62, "a": 4.169, "c": 30.523}, "vCPU_hours": 0.66, "longest_run": "r²SCAN0 relaxation (5 atoms, 64 k-points, 7 steps): 48 s on 16 vCPUs (AMD EPYC)"}, {"method": "r²SCANh", "program": "dft", "values": {"volume": 30.9, "a": 4.183, "c": 30.588}, "vCPU_hours": 0.64, "longest_run": "r²SCANh relaxation (5 atoms, 64 k-points, 8 steps): 44 s on 16 vCPUs (AMD EPYC)"}]}, "without_a_value": [{"methods": ["HSE06"], "why": "It gave no result. The structure did not settle into a minimum in HSE06."}], "notes_on_the_results": {"notes_on_several_methods": [{"methods": ["BLYP", "revPBE", "RPBE", "B3LYP"], "note": "Its relaxation moved far from the starting structure, so its bonding may differ from the real crystal's."}, {"methods": ["BLYP", "revPBE", "RPBE", "B3LYP"], "note": "Its layers, chains or molecules are all but unbound in this functional, so its volume probably depends on where the relaxation stopped."}]}}